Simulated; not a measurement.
{"formula": "LaMg3Bi3", "space_group": "R-3", "property": "point defect", "of": {"defect": "Zr on La's site"}, "method": {"name": "DD-RSH-CAM supercell at one k-point, with the atoms held where r²SCAN+rVV10 left them after a search in PBEsol, and corrected for its size", "program": "VASP 6.6.1, with our DFT code for the band gap and the permittivities, our DFT code for the step to the valence-band top, and pydefect 0.10.1 for the correction", "known_error": "Seventeen donors' levels were 0.19 eV from measured ones on average, but the six deeper than 0.1 eV were 0.4 off and the worst 1.7. Any check of this hybrid's levels against measurement, here or in the notes, used r²SCAN's step from the supercell's highest filled level to the valence-band top. None was repeated with the hybrid's own step, which is used here. That step is calculated in our DFT code, and is taken to be the same in VASP."}, "notes": ["Charges from +1 to −3 were calculated, in a supercell of 56 atoms whose images lie 12.2 Å apart. There, at one mean-value k-point, away from Γ, VASP relaxed 19 defect structures with PBEsol, and then, with r²SCAN+rVV10, the best at each charge that the defect held. A relaxation stops, often at its first step in the second functional, once it is predicted to gain under 4 meV more in the first or 8 meV in the second, and that gain is counted. One that runs out of steps may have up to 50 meV left. The size correction (after Kumagai and Oba) uses a static permittivity of 18 to 24 by axis.", "Each charge's spin was chosen at a k-point that splits degenerate levels, and in PBEsol unless another came close there, so a higher one may be the true one. Only the nearest neighbours are listed, so longer bonds may be left out.", "The remaining notes are on the crystal's structure and ground state.", "Without spin–orbit coupling, the gap in r²SCAN+rVV10 of a compound of Pb, Bi or Po can be far wider than the real one, as it is in PbTe and Bi₂Te₃.", "With spin–orbit coupling a gap in r²SCAN+rVV10 is usually too narrow, so it needn't be nearer the real one than the gap without."], "caution": "Some of these results are doubtful; see the notes after them.", "structure": {"cell": {"a": 8.25, "c": 22.95}, "sites": [["La", "6c", 0, 0, 0.1663], ["Mg", "18f", 0.0022, 0.3343, 0.6235], ["Bi", "18f", 0.0014, 0.3319, 0.42]], "relaxed_in": "r²SCAN+rVV10", "starting_structure": "a guess, made by putting other elements into another crystal's structure, and relaxing or resizing it with learned potentials"}, "values": {"host_band_gap_eV": 0.94, "stable_charges": [1, 0, -1], "transition_levels": [{"charges": "+1/0", "above_valence_band_eV": 0.38, "below_conduction_band_eV": 0.56}, {"charges": "0/-1", "above_valence_band_eV": 0.83, "below_conduction_band_eV": 0.11}]}, "ground_state": {"method": "r²SCAN+rVV10", "program": "our DFT code", "energy_above_hull_meV_per_atom": 0, "magnetic_order": "none"}, "notes_on_the_results": {"notes": ["VASP then ran DD-RSH-CAM on five of the defect's structures and on the perfect cell, with the atoms held. Those are the states that were stable in r²SCAN or might become so, with any other spin that lay lowest in PBEsol but that neither of the two could hold, and the hybrid hasn't tested any other charge. The valence-band top is the perfect cell's highest level, moved by DD-RSH-CAM's own step from its k-point to the true top, and the gap of 0.9 eV is DD-RSH-CAM's by our DFT code. These values leave out spin–orbit coupling, which narrows the ground state's gap by 0.48 eV. The step from the perfect cell's highest filled level to the valence-band top is 0.24 eV, by two DD-RSH-CAM runs in our DFT code on r²SCAN+rVV10's structures: the perfect supercell at its one k-point, and the crystal's own cell on a k-mesh. Having only one k-point shifts that level, usually downwards through the exact exchange, and counting the step from it cancels that error. DD-RSH-CAM's share of exact exchange falls from 100% at short range to 8% at long range, which is the inverse of the crystal's electronic permittivity, and is half way between at 0.4 Å.", "As the Fermi level rises through the gap, the defect's charge goes from +1 to 0, then −1. (+1/0) lies 0.38 eV above the valence-band top and 0.56 eV below the conduction-band bottom. (0/−1) lies 0.83 eV above the valence-band top and 0.11 eV below the conduction-band bottom.", "Counting from the valence-band top, the study from r²SCAN+rVV10's energies, in HSE06's gap of 1.0 eV, has (+1/0) at 0.49 eV; (0/−1) at 0.87 eV. That puts (+1/0) 0.55 eV and (0/−1) 0.18 eV below HSE06's conduction-band bottom.", "At a charge of +1, it has 6 Bi at 3.10 to 3.18 Å and 6 Mg at 3.87 to 4.03 Å, where La had 6 Bi at 3.31 Å and 6 Mg at 3.94 to 3.97 Å. At a charge of 0, with one unpaired electron and 84% of the atoms' spin on one Zr, it has 6 Bi at 3.17 to 3.21 Å and 6 Mg at 3.89 to 4.02 Å, where La had 6 Bi at 3.31 Å and 6 Mg at 3.94 to 3.97 Å. At a charge of −1, with two unpaired electrons and 83% of the atoms' spin on one Zr, it has 6 Bi at 3.15 to 3.26 Å and 6 Mg at 3.82 to 4.06 Å, where La had 6 Bi at 3.31 Å and 6 Mg at 3.94 to 3.97 Å.", "In DD-RSH-CAM some of the charge is in a band at a charge of −3, so that state is left out.", "Where Zr has a partly filled d or f shell, its levels are less sure, since its structures and spins come from semilocal functionals, and a hybrid too can misplace such a shell. Much of the conduction-band bottom lies on La, whose 4f levels r²SCAN+rVV10 misplaces, so the defect's levels are less sure than usual.", "The level (0/−1) lies so near the conduction-band bottom that the charge −1 may not be stable."]}, "run_times": {"this_property": ["Our DFT code, r²SCAN DFPT permittivity and Born charges with their ground state (14 atoms, 4×4×4 k-mesh, 6×6×6 k-mesh for the density and further k-points of its own for the field's response): 2.8 min on 16 vCPUs (AMD EPYC).", "Our DFT code, RPA@r²SCAN dielectric matrix at one q-point with its ground state (14 atoms, 1 k-point, 1,881 empty bands, 150 eV screening cutoff): 20 s on 16 vCPUs (AMD EPYC).", "Our DFT code, DD-RSH-CAM single point (14 atoms, 50 k-points): 1.9 min on 16 vCPUs (AMD EPYC).", "Our DFT code, DD-RSH-CAM's screened stand-in single point with band energies (14 atoms, 50 k-points, bands at 2 k-points): 5.2 min on 16 vCPUs (AMD EPYC).", "Our DFT code, r²SCAN single point, 2 runs (14 atoms): 7 s (25 k-points) and 18 s (98 k-points) on 4 vCPUs (AMD EPYC).", "Our DFT code, r²SCAN single point with band energies, 2 runs (14 atoms, 25 k-points): 8 s (bands at 32 k-points) and 15 s (bands at 44 k-points) on 16 vCPUs (AMD EPYC).", "Our DFT code, r²SCAN single point with band energies (14 atoms, 25 k-points, bands at 15 k-points): 11 s on 4 vCPUs (AMD EPYC).", "Our DFT code, HSE06 single point with band energies (14 atoms, 50 k-points, bands at 1 k-point): 2.5 min on 16 vCPUs (AMD EPYC).", "Our DFT code, r²SCAN single point with band energies (14 atoms, 50 k-points, bands at 4 k-points): 26 s on 4 vCPUs (Intel Xeon).", "Our DFT code, r²SCAN DFPT Γ-point phonons, permittivity and Born charges with their ground state (14 atoms, 4×4×4 k-mesh, 6×6×6 k-mesh for the density and further k-points of its own for the field's response): 3.4 min on 16 vCPUs (AMD EPYC).", "pydefect, finite-size charge corrections, 30 runs: 2 to 4 s each on 4 vCPUs, summing to 73 s.", "Our DFT code, DD-RSH-CAM single point of the perfect supercell for the step to the valence-band top (56 atoms, 1 k-point): 71 s on 16 vCPUs (Intel Xeon).", "Our DFT code, DD-RSH-CAM single point with band edges for the step to the valence-band top (14 atoms, 64 k-points): 78 s on 16 vCPUs (Intel Xeon).", "Its runs, timed or not, include those on the perfect crystal, and the semilocal search for the defect's structures."]}}